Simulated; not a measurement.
{"formula": "NaGeH", "space_group": "P2_1/m", "property": "spin–orbit splittings at the band edges", "method": {"name": "r²SCAN with spin–orbit coupling", "program": "dft", "known_error": "In our tests on 11 semiconductors with no atom heavier than tellurium, r²SCAN's split-off energies were typically 5% under the measured ones (in Carrier and Wei, arXiv:cond-mat/0403409), while its gaps are usually too narrow, and its spin splittings have had only one test against measurement (Sakano et al., arXiv:1205.3005)."}, "notes": ["The bands, and so the gap, were made self-consistent with spin–orbit coupling, with no atom moved.", "The crystal has an inversion, which with time reversal keeps every level twofold, so no band's spins are split.", "Coordinates of k are in the reciprocal axes of the conventional cell."], "caution": "The crystal's structure or ground state is in some doubt; see the notes after the results.", "structure": {"cell": {"a": 4.733, "b": 3.995, "c": 6.049, "beta": 113.08}, "sites": [["Na", "2e", 0.1108, 0.25, 0.2981], ["Ge", "2e", 0.4448, 0.25, 0.8545], ["H", "2e", 0.7898, 0.25, 0.8637]], "relaxed_in": "r²SCAN", "starting_structure": "a calculated one from the Alexandria database"}, "values": {"r²SCAN_gap_without_the_coupling_eV": 0.44, "r²SCAN_gap_with_the_coupling_eV": 0.44, "valence_top_at": "zone-boundary point k = (0, 0, 0.5)", "conduction_bottom_at": "near k = (0.19, 0, −0.56)", "valence_spin_splitting_meV": 0, "valence_spin_splitting_coefficient_α_eV_Å": 0, "conduction_spin_splitting_meV": 0, "conduction_spin_splitting_coefficient_α_eV_Å": 0}, "ground_state": {"method": "r²SCAN", "program": "dft", "energy_above_hull_meV_per_atom": 20, "magnetic_order": "none"}, "notes_on_the_results": {"notes": ["Without the coupling, neither edge is a threefold level that lies clear of the other bands, so no split-off energy is given.", "The remaining notes are on the crystal's structure and ground state.", "In r²SCAN, a gap as narrow as this crystal's is often half the real one, or less."]}, "run_times": {"this_property": ["r²SCAN+SOC single point with band energies (6 atoms, 144 k-points, with a search for the band edges over many further k-points): 8 s on 16 vCPUs (Intel Xeon)."]}}